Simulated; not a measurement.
{"formula": "CaMo3(BO3)4", "space_group": "C2", "property": "orbital make-up of the electronic states", "method": {"name": "r²SCAN+U (U = 2.7 eV on Mo), with Löwdin's projections of the states", "program": "our DFT code", "known_error": "In our tests on eleven compounds of Cr to Ni, VASP's U, which acts on other orbitals than our DFT code's, gave the d states 1 to 9 points more of the valence edge, in one made the lowest empty state another band's, and moved the d states' centre up by up to 0.4 eV and the anion's p down by up to 0.6 in the five where those were compared, while another choice of orbitals often changes a share by 10 to 60% of itself."}, "notes": ["Our DFT code projects the states on free atoms' orbitals, made orthogonal by Löwdin's method, and our own script averages over energy, so counts and shares are approximate.", "A shell's centre is the mean energy of the middle 80% of its filled states, over all its element's atoms, and its marks are the means around their 10% and 90% points. Its count includes its share of the bonds, so a formally empty shell has one too.", "What a shell has below the lowest energy that is counted, as in the 2s bands of N, O and F, is left out, so its count can be short.", "Energies are from the valence-band top, and states are counted down to −12 eV. A shell may have gaps between its marks, so its centre is a mean and needn't be a level. Weight in a distant band can pull a mark far out, and the centre too.", "The U lowers the filled states of the shell that it acts on and raises the empty ones, so these figures depend on its size.", "The shares of the highest filled and the lowest empty state are means over any states that are degenerate with them. Those within 0.3 eV can differ, since a flatter band nearby can outweigh that state.", "The rest of the states lies in shells that aren't named, such as most elements' outer s, or in no orbital, as between the atoms. Most metals' empty p shells aren't projected on, so their neighbours' counts and shares take in part of that weight.", "The empty d shell of Ca is projected on for the shares, and not for the counts.", "The d shell of Ca is wide enough to take in part of the neighbours' states, so its weight in the filled states can be too high.", "The remaining notes are on the crystal's structure and ground state.", "The gap in r²SCAN+U may be too narrow, but a U on Mo or W can also open a gap in a crystal that is really a metal.", "r²SCAN+U can choose the wrong magnetic order, or give one to a crystal that really has none.", "With a U, an order of the d orbitals can distort a crystal far more than it really does."], "caution": "The crystal's structure or ground state is in some doubt; see the notes after the results.", "values": {"filled_shells": {"Mo 4d": {"electrons_per_atom": 3.9, "centre_eV": -3.21, "lower_mark_eV": -7.5, "upper_mark_eV": -0.3}, "B 2p": {"electrons_per_atom": 1.0, "centre_eV": -6.13, "lower_mark_eV": -7.5, "upper_mark_eV": -3.6}, "O 2p": {"electrons_per_atom": 5.0, "centre_eV": -4.55, "lower_mark_eV": -7.7, "upper_mark_eV": -2.1}}, "shares_within_0.3_eV_of_the_valence_band_top_percent": {"Mo 4d": 57, "O 2p": 37, "B 2p": 2, "Ca 3d": 1, "the rest": 3}, "shares_within_0.3_eV_of_the_conduction_band_bottom_percent": {"Mo 4d": 72, "O 2p": 21, "B 2p": 2, "Ca 3d": 1, "the rest": 3}, "shares_of_the_highest_filled_state_percent": {"Mo 4d": 54, "O 2p": 42, "B 2p": 1, "the rest": 3}, "shares_of_the_lowest_empty_state_percent": {"Mo 4d": 74, "O 2p": 18, "B 2p": 3, "Ca 3d": 1, "the rest": 4}, "other_spins_edge_below_the_valence_band_top_eV": 1.54, "other_spins_edge_above_the_conduction_band_bottom_eV": 1.25, "top_and_bottom_have_opposite_spins": false}, "structure": {"cell": {"a": 7.74, "b": 9.726, "c": 6.263, "beta": 111.65}, "sites": [["Ca", "2a", 0, 0, 0], ["Mo", "2a", 0, 0.4427, 0], ["Mo", "4c", 0.2261, 0.7698, 0.5499], ["B", "2b", 0, 0.0484, 0.5], ["B", "2b", 0, 0.4953, 0.5], ["B", "4c", 0.2204, 0.7223, 0.0563], ["O", "2b", 0, 0.6349, 0.5], ["O", "2b", 0, 0.906, 0.5], ["O", "4c", 0.0638, 0.4243, 0.3539], ["O", "4c", 0.0752, 0.1126, 0.3608], ["O", "4c", 0.1677, 0.7992, 0.1999], ["O", "4c", 0.1959, 0.5826, 0.0224], ["O", "4c", 0.1965, 0.2905, 0.08]], "relaxed_in": "r²SCAN+U (U = 2.7 eV on Mo)", "starting_structure": "a calculated one from the Alexandria database"}, "ground_state": {"method": "r²SCAN+U", "program": "our DFT code", "energy_above_hull_meV_per_atom": 58, "magnetic_order": "ferromagnetic"}, "notes_on_the_results": {"notes": ["The remaining notes are on the crystal's structure and ground state.", "The crystal's relaxation began in space group R32 with 20 atoms in the primitive cell, and didn't keep that symmetry.", "The electrons with a U may settle in several states, and this is the lowest that a search found in this cell.", "A U works against bonds between atoms of Mo or W, and favours moments in their place: in our tests with r²SCAN, it removed the pairs of MoO₂'s measured structure, and took the real La₂Mo₂O₇ from 9 to 67 meV per atom above the hull. Here such atoms have moments and lie near enough to bond, so those moments, the structure and any gap may be false, and the crystal may seem more stable than it is."]}, "run_times": {"this_property": ["Our DFT code, r²SCAN+U single point with density of states, 2 runs (40 atoms, 75 k-points, 500-point k-mesh for the density of states, spin-polarised): 13 to 14 min each on 16 vCPUs (AMD EPYC).", "Of these, the runs added for the analysis of the shells (methods run: r²SCAN+U) used 3.6 vCPU-hours.", "Of these, the runs added for the analysis of the band edges (methods run: r²SCAN+U) used 3.7 vCPU-hours.", "A calculation may also rest on runs that weren't added for it."]}}